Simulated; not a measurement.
{"material": "amorphous SiO₂/largely crystalline HfO₂ with an oxide layer of 75% Al and 25% Ce", "family": "dipole layers between amorphous silica and largely crystalline hafnia", "design": {"dopant": "Al", "codopant": "Ce", "share": 25}, "added_cations_1e14_per_cm2": {"Al": 5.44, "Ce": 1.81}, "method": "Learned potentials made this structure. NEP89 quenched the two films, and PET-MAD relaxed them, and then, with every mass set to 25 u, melted the middle of the stack at 5000 K, held it at 3200 K for 4.5 ps, cooled it to 1400 K in 9 ps and then to 100 K, and relaxed it. r²SCAN at 500 eV (PAW, Γ point, dipole correction) then relaxed it for up to 12 steps, towards 0.12 eV/Å. Atoms tagged 0 stayed where the potentials put them, and those tagged 2 moved as one body. The undoped stacks' and crystalline oxides' values were calculated beforehand in the DFT code, with the same PAW files. A threshold shift is the vacuum step of a blank, which is the same stack with a layer of HfO₂, less this stack's.", "check_against_measurements": "This method missed its check: for six elements, differences between mean shifts were 0.32 V off, where 0.25 was allowed and predicting no change gives 0.44. That supports a large change's direction, and not its size. The other quantities are unchecked. Measured with Al alone, in other stacks: +40 mV for each 10¹⁴/cm² (Suarez-Segovia et al., IEEE Electron Device Letters), and +0.12 V for 0.56 nm of its oxide (Zheng et al., IEEE Transactions on Electron Devices, 2022). No measured shift was compared for Ce.", "limits": "There is no silicon channel, gate metal or fixed charge, and the layer was put at the interface by hand. The potentials have no explicit long-range electrostatics. PET-MAD's energies favour large dipoles more than r²SCAN's do, so it probably exaggerates differences between layers. The slab's free faces can set its gap. The melt's height is fixed by an assumed volume for each oxide, which the added thickness mostly repeats.", "note": "This is one small glass. Its step scatters from glass to glass by 0.6 to 1.2 V, depending on the layer, so only the mean of many is a prediction. A state's shares are as the DFT code divides it among the atoms, and another division would give other shares.", "zero_of_the_shifts": "The blank only adds HfO₂ to HfO₂, which should shift nothing, yet its vacuum step lies 0.26 ± 0.05 V from that of the stack with no layer, for an unknown cause. So the zero of these shifts is unsure by about that much, and those from the blank were mostly more negative than the measured ones. This layer's mean shift is negative from the blank and positive from the stack with no layer, so the calculation doesn't show which way it moves a threshold.", "threshold_shift_of_all_cells_V": {"mean": -0.021, "standard_error": 0.073, "cells": 122, "mean_from_the_stack_with_no_layer": 0.248}, "r2SCAN": {"vacuum_step_hafnia_less_silica_eV": -2.215, "slab_gap_eV": 1.761, "highest_filled_state_shares": {"O": 0.95, "Si": 0.04, "Hf": 0.0, "Al": 0.0, "Ce": 0.01}, "lowest_empty_state_shares": {"O": 0.03, "Si": 0.0, "Hf": 0.0, "Al": 0.0, "Ce": 0.97}, "threshold_shift_V": 0.986, "largest_force_left_eV_per_angstrom": 0.097, "dopants": {"Al": {"effective_coordination_number": 4.25, "oxygen_bond_angstrom": 1.802, "share_of_its_oxygens_on_Si": 0.15, "share_of_its_oxygens_on_Hf": 0.9}, "Ce": {"effective_coordination_number": 4.0, "oxygen_bond_angstrom": 2.172, "share_of_its_oxygens_on_Si": 0.75, "share_of_its_oxygens_on_Hf": 0.25}}, "Si_O_Si_bridges": 41, "oxygens_on_one_Si": 14, "O_O_bonds": 0}, "structure_from_the_learned_potentials": {"cell_angstrom": [10.5, 10.5, 29.0], "elements": "O Si O O Si Si O O O O O Si O Si O Si O O Si O O O O Si Si O Si O Si O Si O O O Si Si O O Si O O O Si O Si O Si Si Si O O O Si Si O O O Si O O O O O O O Si O O O O O O O O O Hf Hf O O O O O O O O Hf O O O O O O O Hf O O O O O O Hf Hf O O O O Hf O Hf Hf O O O Hf Hf O O O O Hf O O O Hf O Hf O O O Hf Hf Hf O Hf O Hf O Hf Hf Hf Hf O O Hf Al Al Al O O O O O Ce Al O Al O O O O O O Ce O Al", "tags": "100000110010011000101101101111001010101110010001001100001110001000001010212211122222122112221212211112211111122111121221112122222222221111221111111111111111111111111", "positions_angstrom": [[8.43, 9.33, 9.744], [5.124, 1.172, 6.338], [5.323, 3.706, 8.676], [8.865, 1.651, 6.041], [7.66, 2.62, 6.56], [10.136, 1.412, 7.011], [7.761, 1.094, 12.528], [3.703, 0.616, 10.437], [8.237, 4.099, 6.308], [4.528, 6.225, 8.682], [1.378, 8.471, 13.024], [8.641, 9.618, 8.168], [7.549, 8.554, 5.317], [3.558, 1.244, 11.939], [3.09, 2.792, 11.99], [0.167, 6.698, 8.702], [8.772, 8.165, 7.466], [3.753, 8.69, 9.143], [2.883, 10.016, 9.548], [9.89, 0.076, 7.89], [1.562, 1.451, 16.146], [5.068, 1.085, 12.568], [0.75, 8.021, 7.906], [4.139, 10.101, 16.729], [1.296, 9.82, 12.124], [2.434, 0.303, 8.202], [7.389, 8.467, 10.688], [7.846, 8.388, 15.487], [2.188, 3.806, 11.06], [3.273, 4.45, 10.058], [5.025, 7.752, 8.727], [9.002, 6.321, 5.498], [6.296, 1.672, 10.355], [10.246, 2.674, 8.04], [9.359, 1.33, 12.049], [6.013, 2.256, 8.873], [10.324, 0.04, 12.28], [3.163, 4.462, 7.279], [10.179, 2.93, 9.684], [3.895, 9.094, 15.541], [6.526, 9.631, 11.468], [3.552, 1.296, 5.958], [1.809, 5.321, 6.977], [6.604, 3.312, 15.075], [9.44, 5.14, 6.526], [1.423, 5.681, 8.53], [2.34, 0.419, 6.592], [7.988, 6.793, 15.294], [8.935, 7.883, 5.858], [7.305, 10.165, 7.444], [1.649, 9.594, 10.538], [1.222, 2.83, 10.181], [4.047, 4.688, 8.671], [1.264, 8.144, 6.357], [5.156, 1.198, 7.976], [0.493, 4.634, 6.256], [5.311, 9.802, 17.843], [6.388, 0.72, 11.68], [9.395, 1.727, 10.485], [9.471, 5.82, 8.004], [0.996, 1.225, 6.187], [10.416, 8.448, 5.453], [6.257, 7.785, 9.754], [2.024, 6.709, 6.11], [6.22, 2.295, 5.848], [6.49, 9.203, 6.396], [7.465, 2.416, 8.164], [5.609, 8.139, 7.251], [10.43, 7.079, 10.227], [2.268, 9.375, 6.07], [9.524, 4.305, 10.284], [5.518, 10.246, 5.661], [4.426, 5.063, 23.633], [2.98, 3.226, 17.513], [6.91, 10.311, 21.866], [8.385, 3.312, 23.253], [9.499, 6.719, 19.599], [5.55, 8.756, 20.084], [9.536, 6.311, 14.842], [1.661, 3.308, 21.867], [4.428, 8.56, 23.63], [6.908, 3.313, 21.87], [9.633, 3.32, 21.665], [4.429, 1.562, 23.63], [8.008, 5.993, 16.78], [5.796, 5.063, 22.16], [4.386, 10.314, 21.673], [3.868, 3.402, 14.822], [8.308, 4.971, 19.092], [1.661, 6.808, 21.869], [1.986, 1.556, 23.68], [9.68, 1.564, 23.619], [0.238, 3.398, 18.055], [0.547, 5.059, 22.152], [0.247, 0.017, 17.99], [7.24, 8.563, 23.681], [1.985, 5.056, 23.682], [0.356, 1.606, 20.032], [0.275, 8.526, 19.9], [5.676, 4.95, 19.924], [1.467, 1.825, 18.321], [0.55, 8.558, 22.15], [4.382, 6.814, 21.675], [4.746, 5.305, 16.691], [9.36, 3.536, 15.845], [2.918, 7.052, 17.746], [6.555, 5.174, 18.021], [3.002, 8.581, 19.749], [8.447, 2.263, 14.78], [0.551, 1.558, 22.149], [7.241, 1.561, 23.68], [8.408, 1.612, 19.41], [7.965, 9.788, 17.87], [9.253, 10.331, 19.459], [4.427, 3.2, 19.448], [1.986, 8.56, 23.681], [7.061, 0.951, 15.822], [6.91, 6.811, 21.871], [1.663, 10.309, 21.864], [10.203, 5.238, 16.469], [6.788, 6.105, 14.47], [4.377, 1.189, 16.242], [9.679, 5.064, 23.626], [9.471, 3.311, 19.61], [9.681, 8.56, 23.621], [8.386, 6.81, 23.254], [4.381, 3.317, 21.675], [9.633, 6.813, 21.665], [7.239, 5.061, 23.683], [3.131, 3.308, 23.259], [8.387, 10.31, 23.251], [5.798, 1.561, 22.159], [9.636, 10.312, 21.665], [3.133, 10.308, 23.256], [8.188, 8.306, 19.704], [5.118, 4.962, 14.785], [5.469, 1.487, 20.037], [4.197, 6.931, 19.51], [3.133, 6.808, 23.259], [5.799, 8.562, 22.158], [4.189, 10.364, 19.625], [3.329, 5.065, 19.175], [0.15, 5.088, 20.14], [1.512, 8.447, 18.223], [0.49, 0.036, 16.162], [2.977, 5.173, 17.381], [5.904, 2.19, 16.285], [9.638, 2.487, 13.158], [5.838, 3.172, 17.826], [1.127, 8.894, 16.17], [1.658, 5.349, 16.141], [5.914, 7.08, 18.322], [2.415, 7.589, 14.762], [6.723, 8.687, 18.684], [2.878, 10.244, 17.824], [8.014, 9.994, 16.125], [9.437, 0.405, 15.461], [8.136, 7.348, 11.588], [3.025, 1.665, 19.604], [1.277, 4.89, 11.868], [3.817, 6.303, 14.068], [0.042, 6.849, 17.881], [9.802, 5.845, 11.749], [2.445, 0.351, 12.727], [3.035, 2.398, 15.902]]}, "structure_after_r2SCAN": {"cell_angstrom": [10.5, 10.5, 29.0], "elements": "O Si O O Si Si O O O O O Si O Si O Si O O Si O O O O Si Si O Si O Si O Si O O O Si Si O O Si O O O Si O Si O Si Si Si O O O Si Si O O O Si O O O O O O O Si O O O O O O O O O Hf Hf O O O O O O O O Hf O O O O O O O Hf O O O O O O Hf Hf O O O O Hf O Hf Hf O O O Hf Hf O O O O Hf O O O Hf O Hf O O O Hf Hf Hf O Hf O Hf O Hf Hf Hf Hf O O Hf Al Al Al O O O O O Ce Al O Al O O O O O O Ce O Al", "tags": "100000110010011000101101101111001010101110010001001100001110001000001010212211122222122112221212211112211111122111121221112122222222221111221111111111111111111111111", "positions_angstrom": [[8.419, 9.346, 9.747], [5.124, 1.172, 6.338], [5.323, 3.706, 8.676], [8.865, 1.651, 6.041], [7.66, 2.62, 6.56], [10.136, 1.412, 7.011], [7.765, 1.141, 12.456], [3.721, 0.559, 10.428], [8.237, 4.099, 6.308], [4.528, 6.225, 8.682], [1.261, 8.386, 12.802], [8.641, 9.618, 8.168], [7.549, 8.554, 5.317], [3.527, 1.18, 11.914], [3.025, 2.708, 11.945], [0.167, 6.698, 8.702], [8.772, 8.165, 7.466], [3.753, 8.69, 9.143], [2.884, 10.003, 9.513], [9.89, 0.076, 7.89], [1.522, 1.51, 15.671], [5.033, 1.054, 12.569], [0.75, 8.021, 7.906], [4.126, 10.145, 16.256], [1.232, 9.786, 11.992], [2.434, 0.303, 8.202], [7.382, 8.483, 10.686], [7.861, 8.468, 14.953], [2.164, 3.783, 11.044], [3.273, 4.424, 10.06], [5.025, 7.752, 8.727], [9.002, 6.321, 5.498], [6.265, 1.701, 10.368], [10.246, 2.674, 8.04], [9.359, 1.326, 11.901], [6.013, 2.256, 8.873], [10.283, 0.021, 12.168], [3.163, 4.462, 7.279], [10.151, 2.942, 9.652], [3.922, 9.097, 15.098], [6.524, 9.645, 11.477], [3.552, 1.296, 5.958], [1.809, 5.321, 6.977], [6.594, 3.387, 14.614], [9.44, 5.14, 6.526], [1.423, 5.681, 8.53], [2.34, 0.419, 6.592], [7.996, 6.87, 14.823], [8.935, 7.883, 5.858], [7.305, 10.165, 7.444], [1.604, 9.599, 10.43], [1.182, 2.83, 10.172], [4.047, 4.688, 8.671], [1.264, 8.144, 6.357], [5.156, 1.198, 7.976], [0.493, 4.634, 6.256], [5.299, 9.86, 17.37], [6.357, 0.726, 11.667], [9.344, 1.692, 10.346], [9.471, 5.82, 8.004], [0.996, 1.225, 6.187], [10.416, 8.448, 5.453], [6.244, 7.794, 9.769], [2.024, 6.709, 6.11], [6.22, 2.295, 5.848], [6.49, 9.203, 6.396], [7.465, 2.416, 8.164], [5.609, 8.139, 7.251], [10.411, 7.079, 10.219], [2.268, 9.375, 6.07], [9.49, 4.294, 10.264], [5.518, 10.246, 5.661], [4.385, 5.133, 23.131], [2.955, 3.293, 17.026], [6.87, 10.382, 21.363], [8.345, 3.382, 22.75], [9.454, 6.792, 19.109], [5.519, 8.818, 19.589], [9.525, 6.324, 14.364], [1.62, 3.379, 21.364], [4.388, 8.631, 23.127], [6.867, 3.383, 21.367], [9.592, 3.39, 21.163], [4.388, 1.632, 23.128], [8.025, 6.146, 16.336], [5.755, 5.133, 21.658], [4.345, 10.384, 21.17], [3.936, 3.423, 14.431], [8.297, 5.03, 18.567], [1.62, 6.879, 21.366], [1.945, 1.627, 23.178], [9.64, 1.634, 23.116], [0.249, 3.501, 17.578], [0.506, 5.129, 21.649], [0.236, 0.08, 17.517], [7.199, 8.633, 23.178], [1.944, 5.126, 23.179], [0.332, 1.688, 19.534], [0.237, 8.602, 19.416], [5.665, 5.024, 19.407], [1.44, 1.899, 17.835], [0.509, 8.628, 21.647], [4.341, 6.884, 21.172], [4.727, 5.394, 16.189], [9.242, 3.643, 15.534], [2.9, 7.115, 17.235], [6.536, 5.249, 17.502], [2.972, 8.638, 19.267], [8.41, 2.32, 14.454], [0.51, 1.628, 21.646], [7.2, 1.631, 23.177], [8.396, 1.677, 18.883], [7.948, 9.815, 17.384], [9.222, 10.392, 18.966], [4.412, 3.266, 18.938], [1.945, 8.63, 23.178], [6.997, 1.016, 15.416], [6.869, 6.882, 21.368], [1.622, 10.379, 21.361], [10.191, 5.293, 16.073], [6.799, 6.141, 14.036], [4.323, 1.224, 15.773], [9.638, 5.134, 23.123], [9.446, 3.38, 19.108], [9.64, 8.63, 23.118], [8.346, 6.88, 22.751], [4.34, 3.387, 21.172], [9.593, 6.883, 21.162], [7.198, 5.132, 23.181], [3.09, 3.378, 22.756], [8.346, 10.38, 22.748], [5.757, 1.631, 21.656], [9.596, 10.382, 21.162], [3.092, 10.378, 22.754], [8.144, 8.37, 19.244], [5.129, 5.012, 14.29], [5.441, 1.553, 19.536], [4.173, 6.998, 19.001], [3.092, 6.878, 22.756], [5.758, 8.632, 21.656], [4.166, 10.437, 19.131], [3.301, 5.132, 18.686], [0.109, 5.167, 19.643], [1.492, 8.512, 17.757], [0.472, 0.084, 15.694], [2.973, 5.221, 16.89], [5.811, 2.27, 15.768], [9.7, 2.538, 12.92], [5.792, 3.244, 17.318], [1.124, 8.951, 15.712], [1.64, 5.401, 15.669], [5.896, 7.147, 17.823], [2.46, 7.564, 14.417], [6.695, 8.746, 18.202], [2.861, 10.283, 17.337], [7.966, 10.055, 15.647], [9.399, 0.469, 15.063], [8.135, 7.392, 11.605], [3.004, 1.728, 19.095], [1.291, 4.869, 11.88], [3.818, 6.327, 13.57], [0.047, 6.918, 17.416], [9.786, 5.847, 11.746], [2.401, 0.257, 12.672], [2.994, 2.44, 15.431]]}, "run_times": ["melt and quench of 2 cells with the learned potential PET-MAD, 64 runs (165 atoms): 2,062 to 5,563 s each on 4 vCPUs (AMD EPYC, Intel Xeon).", "r²SCAN relaxation, 128 runs (165 atoms): 349 to 7,947 s each on 16 vCPUs (AMD EPYC, Intel Xeon).", "HSE06 single point, 4 runs (165 atoms): 695 to 924 s each on 16 vCPUs (AMD EPYC)."]}